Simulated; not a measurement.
{"formula": "Ni3Au3Te8", "space_group": "R-3m", "property": "electric field gradients and quadrupole couplings", "method": {"name": "r²SCAN+rVV10", "program": "our DFT code", "known_error": "These runs use our DFT code's usual PAW data, as the ground state did."}, "notes": ["The gradients are for atoms at rest. Vzz is the tensor's principal value of largest size. A coupling is the size of eQVzz/h, for the isotope's tabulated quadrupole moment Q (Stone, IAEA, INDC(NDS)-0833, 2021). A site's number counts its element's sites in the structure's order.", "Spin–orbit coupling is left out, which can move the gradients at and beside Au and Te. In our tests it moved some heavy elements' by next to nothing, and Bi's in Bi₂Se₃ by over half.", "The gradients are those of the magnetic state, whose order, uneven filling of the orbitals or slight distortion can give a site a gradient or an asymmetry that the structure's symmetry forbids. Where it makes a site's atoms differ, the largest is given. An NQR line leaves out the hyperfine field of that order, which would split it."], "caution": "Some of these results are doubtful; see the notes after them.", "values": {"sites": {"Ni": {"Vzz_1e21_V_per_m2": -1.09, "asymmetry": 0.75, "isotope": "61Ni", "quadrupole_coupling_size_MHz": 4.26, "highest_NQR_line_MHz": 2.32}, "Au1": {"Vzz_1e21_V_per_m2": -5.9, "asymmetry": 0.0, "Vzz_axis": "along c", "isotope": "197Au", "quadrupole_coupling_size_MHz": 78.0, "highest_NQR_line_MHz": 39.0}, "Au2": {"Vzz_1e21_V_per_m2": -9.61, "asymmetry": 0.0, "Vzz_axis": "along c (towards a neighbouring Te)", "isotope": "197Au", "quadrupole_coupling_size_MHz": 127, "highest_NQR_line_MHz": 63.6}, "Te1": {"Vzz_1e21_V_per_m2": 6.54, "asymmetry": 0.0}, "Te2": {"Vzz_1e21_V_per_m2": 12.4, "asymmetry": 0.54}}}, "structure": {"cell": {"a": 7.761, "c": 19.86}, "sites": [["Ni", "9d", 0.5, 0, 0.5], ["Au", "3a", 0, 0, 0], ["Au", "6c", 0, 0, 0.3681], ["Te", "6c", 0, 0, 0.2343], ["Te", "18h", 0.1528, 0.8472, 0.0945]], "relaxed_in": "r²SCAN+rVV10", "starting_structure": "a calculated one from the Alexandria database"}, "ground_state": {"method": "r²SCAN+rVV10", "program": "our DFT code", "energy_above_hull_meV_per_atom": 75, "magnetic_order": "antiferromagnetic", "kind_of_order_is_decided_in_this_method": false}, "notes_on_the_results": {"notes": ["At Au1, a coarser mesh of k-points changes the gradient by 6%.", "At Au2, a coarser mesh of k-points changes the gradient by 9%.", "By Löwdin's projections in our DFT code, Au1's d orbitals hold 9.55 electrons, and dxy + dx²−y² − (dxz + dyz)/2 − dz² is +0.04, with z along the axis of Vzz; Au2's d orbitals hold 9.70 electrons, and dxy + dx²−y² − (dxz + dyz)/2 − dz² is +0.02, with z along the axis of Vzz. These counts move charge from anions to cations, so they compare only between sites with like neighbours, and to about 0.03 electron. A positive imbalance makes Vzz more positive, but uneven p orbitals, which aren't counted, often outweigh it.", "The gradient at Au1 and Au2 is less sure than the known error says. Those of linear gold(I) were 11 to 38% too small, and those of square-planar gold(III) up to 1.9 mm/s off, most of all where the measured one is near zero.", "The gradient at Ni is less sure than the known error says. In our repeats of gradients over 0.3 × 10²¹ V/m² that passed our other checks, our DFT code's and VASP's sizes differed by over a quarter at 17 of 48 sites of Ni, against 4% of the sites of most other elements.", "At Ni, Te1 and Te2, a coarser mesh of k-points may change the gradient by up to a quarter, or by 0.04 × 10²¹ V/m² where it is small.", "The remaining notes are on the crystal's structure and ground state.", "The magnetic order is undecided, since the lowest states are too close to rank with confidence. Only some starts reach its moments, and DFT often gives such a metal moments that the real one lacks, so this one's may not be real."]}, "run_times": {"this_property": ["Our DFT code, r²SCAN+rVV10 single point with electric field gradients (28 atoms, 196 k-points, spin-polarised): 1.9 min on 16 vCPUs (Intel Xeon).", "Our DFT code, r²SCAN+rVV10 single point with electric field gradients on a coarser k-mesh as a check (28 atoms, 108 k-points, spin-polarised): 2.3 min on 16 vCPUs (Intel Xeon).", "Our DFT code, r²SCAN+rVV10 single point (28 atoms, 200 k-points, spin-polarised): 3.1 min on 16 vCPUs (Intel Xeon).", "Together these used 1.9 vCPU-hours."]}}